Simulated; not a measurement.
{"formula": "Li3Fe2(PO4)3", "space_group": "R-3", "property": "infrared spectrum", "method": {"name": "r²SCAN+U (U = 2.5 eV on Fe), from the harmonic vibrations at Γ and the Born charges, with those charges from Berry phases, and with the electronic permittivity in HSE06", "program": "dft", "known_error": "In our tests of r²SCAN on 200 measured infrared and Raman lines of 41 crystals, half of the frequencies were within 1.6% and nine in ten within 7%, soft ones worst, but no intensity was compared with a measurement; none of those tests was on a magnet."}, "notes": ["In our tests HSE06's electronic permittivity was 5% below the measured one in MnO, and 7 to 25% below PBEsol+U's in four oxides.", "By symmetry, the optical modes are 20Ag + 20Eg, seen in Raman spectra alone; and 19Au + 19Eu, seen in infrared spectra alone.", "Only a few kinds of bond are examined in naming a mode's motion, so it may also stretch others.", "The lines are at their harmonic, transverse frequencies. Stability away from Γ wasn't calculated. Intensities are areas, averaged over directions and for a mole of the formula as it's written. A relative one has the largest as 100, and is null where symmetry forbids the line. Brackets give the direction of the field that is absorbed. Only the main shares of the kinetic energy are given.", "The remaining notes are on the crystal's structure and ground state.", "A real form can lie above another if it is made at high pressure or temperature. DFT can also misrank two forms, as r²SCAN puts rutile above anatase, and hcp Co above bcc.", "In our tests on oxides, the gap in r²SCAN with a U missed measured ones by 0.5 eV on average, and was about as often too wide as too narrow.", "r²SCAN+U can choose the wrong magnetic order, or give one to a crystal that really has none."], "caution": "The crystal's structure or ground state is in some doubt; see the notes after the results.", "values": {"infrared_active_lines": 38, "strongest_line_cm-1": 991, "its_intensity_km_per_mol": 2506, "total_intensity_km_per_mol": 17756, "highest_polar_longitudinal_frequency_cm-1": 1277, "lines": [{"frequency_cm-1": 116, "symmetry": "Eg", "relative_intensity": null, "raman_active": true, "kinetic_energy": "O 73%, P 19%", "motion": "shifts PO₄ groups"}, {"frequency_cm-1": 120, "symmetry": "Au (∥ c)", "relative_intensity": 0, "raman_active": false, "kinetic_energy": "O 78%"}, {"frequency_cm-1": 121, "symmetry": "Eu (⊥ c)", "relative_intensity": 0, "raman_active": false, "kinetic_energy": "O 84%", "motion": "turns PO₄ groups"}, {"frequency_cm-1": 133, "symmetry": "Ag", "relative_intensity": null, "raman_active": true, "kinetic_energy": "O 48%, Fe 46%"}, {"frequency_cm-1": 139, "symmetry": "Eg", "relative_intensity": null, "raman_active": true, "kinetic_energy": "O 67%, Fe 23%", "motion": "turns PO₄ groups"}, {"frequency_cm-1": 156, "symmetry": "Eg", "relative_intensity": null, "raman_active": true, "kinetic_energy": "O 65%, Fe 17%"}, {"frequency_cm-1": 157, "symmetry": "Ag", "relative_intensity": null, "raman_active": true, "kinetic_energy": "O 55%, Fe 23%, P 20%"}, {"frequency_cm-1": 169, "symmetry": "Eu (⊥ c)", "relative_intensity": 2, "raman_active": false, "kinetic_energy": "O 43%, Fe 37%"}, {"frequency_cm-1": 170, "symmetry": "Au (∥ c)", "relative_intensity": 2, "raman_active": false, "kinetic_energy": "O 48%, Li 20%, P 20%", "motion": "shifts PO₄ groups"}, {"frequency_cm-1": 173, "symmetry": "Eg", "relative_intensity": null, "raman_active": true, "kinetic_energy": "O 40%, Fe 36%"}, {"frequency_cm-1": 192, "symmetry": "Eu (⊥ c)", "relative_intensity": 9, "raman_active": false, "kinetic_energy": "O 60%, Li 21%"}, {"frequency_cm-1": 198, "symmetry": "Eg", "relative_intensity": null, "raman_active": true, "kinetic_energy": "O 41%, Fe 25%, P 20%"}, {"frequency_cm-1": 203, "symmetry": "Ag", "relative_intensity": null, "raman_active": true, "kinetic_energy": "O 55%, P 25%, Fe 17%"}, {"frequency_cm-1": 206, "symmetry": "Au (∥ c)", "relative_intensity": 0, "raman_active": false, "kinetic_energy": "Li 37%, Fe 30%, O 25%"}, {"frequency_cm-1": 214, "symmetry": "Ag", "relative_intensity": null, "raman_active": true, "kinetic_energy": "Fe 47%, O 36%"}, {"frequency_cm-1": 224, "symmetry": "Au (∥ c)", "relative_intensity": 16, "raman_active": false, "kinetic_energy": "O 61%, Fe 25%"}, {"frequency_cm-1": 225, "symmetry": "Eu (⊥ c)", "relative_intensity": 5, "raman_active": false, "kinetic_energy": "O 59%"}, {"frequency_cm-1": 231, "symmetry": "Eg", "relative_intensity": null, "raman_active": true, "kinetic_energy": "Li 45%, O 33%"}, {"frequency_cm-1": 233, "symmetry": "Ag", "relative_intensity": null, "raman_active": true, "kinetic_energy": "O 60%, Li 29%"}, {"frequency_cm-1": 243, "symmetry": "Ag", "relative_intensity": null, "raman_active": true, "kinetic_energy": "O 50%, Li 28%"}, {"frequency_cm-1": 245, "symmetry": "Eu (⊥ c)", "relative_intensity": 14, "raman_active": false, "kinetic_energy": "O 59%, Li 25%"}, {"frequency_cm-1": 254, "symmetry": "Au (∥ c)", "relative_intensity": 4, "raman_active": false, "kinetic_energy": "O 74%"}, {"frequency_cm-1": 259, "symmetry": "Eg", "relative_intensity": null, "raman_active": true, "kinetic_energy": "O 80%", "motion": "turns PO₄ groups"}, {"frequency_cm-1": 269, "symmetry": "Eu (⊥ c)", "relative_intensity": 3, "raman_active": false, "kinetic_energy": "O 68%, Fe 18%"}, {"frequency_cm-1": 270, "symmetry": "Ag", "relative_intensity": null, "raman_active": true, "kinetic_energy": "O 48%, Fe 32%, Li 15%"}, {"frequency_cm-1": 286, "symmetry": "Eu (⊥ c)", "relative_intensity": 10, "raman_active": false, "kinetic_energy": "O 54%, Fe 25%, Li 16%"}, {"frequency_cm-1": 290, "symmetry": "Au (∥ c)", "relative_intensity": 9, "raman_active": false, "kinetic_energy": "O 68%, Fe 24%"}, {"frequency_cm-1": 293, "symmetry": "Ag", "relative_intensity": null, "raman_active": true, "kinetic_energy": "O 78%, Li 19%"}, {"frequency_cm-1": 307, "symmetry": "Eg", "relative_intensity": null, "raman_active": true, "kinetic_energy": "O 61%, Fe 28%"}, {"frequency_cm-1": 314, "symmetry": "Au (∥ c)", "relative_intensity": 36, "raman_active": false, "kinetic_energy": "O 63%, Li 22%"}, {"frequency_cm-1": 321, "symmetry": "Au (∥ c)", "relative_intensity": 0, "raman_active": false, "kinetic_energy": "O 38%, Fe 34%, Li 19%"}, {"frequency_cm-1": 323, "symmetry": "Eu (⊥ c)", "relative_intensity": 51, "raman_active": false, "kinetic_energy": "O 37%, Fe 34%, Li 19%"}, {"frequency_cm-1": 329, "symmetry": "Ag", "relative_intensity": null, "raman_active": true, "kinetic_energy": "O 51%, Li 28%, P 17%"}, {"frequency_cm-1": 336, "symmetry": "Eg", "relative_intensity": null, "raman_active": true, "kinetic_energy": "O 48%, Fe 32%, Li 15%"}, {"frequency_cm-1": 396, "symmetry": "Eu (⊥ c)", "relative_intensity": 5, "raman_active": false, "kinetic_energy": "O 76%, Li 17%", "motion": "bends PO₄ groups"}, {"frequency_cm-1": 402, "symmetry": "Ag", "relative_intensity": null, "raman_active": true, "kinetic_energy": "O 55%, Li 40%"}, {"frequency_cm-1": 407, "symmetry": "Au (∥ c)", "relative_intensity": 0, "raman_active": false, "kinetic_energy": "O 51%, Li 37%"}, {"frequency_cm-1": 417, "symmetry": "Eg", "relative_intensity": null, "raman_active": true, "kinetic_energy": "O 73%, Li 23%", "motion": "bends PO₄ groups"}, {"frequency_cm-1": 430, "symmetry": "Eu (⊥ c)", "relative_intensity": 21, "raman_active": false, "kinetic_energy": "Li 77%, O 17%"}, {"frequency_cm-1": 439, "symmetry": "Eg", "relative_intensity": null, "raman_active": true, "kinetic_energy": "Li 57%, O 34%"}, {"frequency_cm-1": 440, "symmetry": "Ag", "relative_intensity": null, "raman_active": true, "kinetic_energy": "O 53%, Li 42%"}, {"frequency_cm-1": 442, "symmetry": "Eu (⊥ c)", "relative_intensity": 5, "raman_active": false, "kinetic_energy": "O 86%", "motion": "bends PO₄ groups"}, {"frequency_cm-1": 444, "symmetry": "Au (∥ c)", "relative_intensity": 0, "raman_active": false, "kinetic_energy": "O 60%, Li 35%"}, {"frequency_cm-1": 456, "symmetry": "Eg", "relative_intensity": null, "raman_active": true, "kinetic_energy": "O 65%, Li 28%", "motion": "bends PO₄ groups"}, {"frequency_cm-1": 467, "symmetry": "Au (∥ c)", "relative_intensity": 4, "raman_active": false, "kinetic_energy": "O 66%, Li 25%", "motion": "bends PO₄ groups"}, {"frequency_cm-1": 469, "symmetry": "Ag", "relative_intensity": null, "raman_active": true, "kinetic_energy": "O 75%, Li 22%", "motion": "bends PO₄ groups"}, {"frequency_cm-1": 483, "symmetry": "Au (∥ c)", "relative_intensity": 1, "raman_active": false, "kinetic_energy": "O 49%, Li 41%"}, {"frequency_cm-1": 485, "symmetry": "Ag", "relative_intensity": null, "raman_active": true, "kinetic_energy": "O 60%, Li 26%", "motion": "bends PO₄ groups"}, {"frequency_cm-1": 495, "symmetry": "Eu (⊥ c)", "relative_intensity": 27, "raman_active": false, "kinetic_energy": "Li 64%, O 32%"}, {"frequency_cm-1": 514, "symmetry": "Eg", "relative_intensity": null, "raman_active": true, "kinetic_energy": "Li 54%, O 40%"}, {"frequency_cm-1": 549, "symmetry": "Eu (⊥ c)", "relative_intensity": 8, "raman_active": false, "kinetic_energy": "O 61%, P 26%", "motion": "bends PO₄ groups"}, {"frequency_cm-1": 550, "symmetry": "Eg", "relative_intensity": null, "raman_active": true, "kinetic_energy": "O 65%, P 23%", "motion": "bends PO₄ groups"}, {"frequency_cm-1": 573, "symmetry": "Au (∥ c)", "relative_intensity": 4, "raman_active": false, "kinetic_energy": "O 60%, P 25%", "motion": "bends PO₄ groups"}, {"frequency_cm-1": 585, "symmetry": "Ag", "relative_intensity": null, "raman_active": true, "kinetic_energy": "O 63%, P 20%", "motion": "bends PO₄ groups"}, {"frequency_cm-1": 596, "symmetry": "Eu (⊥ c)", "relative_intensity": 18, "raman_active": false, "kinetic_energy": "O 67%, P 28%", "motion": "bends PO₄ groups"}, {"frequency_cm-1": 603, "symmetry": "Eg", "relative_intensity": null, "raman_active": true, "kinetic_energy": "O 68%, P 26%", "motion": "bends PO₄ groups"}, {"frequency_cm-1": 609, "symmetry": "Au (∥ c)", "relative_intensity": 3, "raman_active": false, "kinetic_energy": "O 63%, P 24%", "motion": "bends PO₄ groups"}, {"frequency_cm-1": 609, "symmetry": "Eg", "relative_intensity": null, "raman_active": true, "kinetic_energy": "O 73%, P 22%", "motion": "bends PO₄ groups"}, {"frequency_cm-1": 610, "symmetry": "Au (∥ c)", "relative_intensity": 7, "raman_active": false, "kinetic_energy": "O 69%, P 26%", "motion": "bends PO₄ groups"}, {"frequency_cm-1": 619, "symmetry": "Ag", "relative_intensity": null, "raman_active": true, "kinetic_energy": "O 67%, Li 16%, P 16%", "motion": "bends PO₄ groups"}, {"frequency_cm-1": 623, "symmetry": "Eu (⊥ c)", "relative_intensity": 3, "raman_active": false, "kinetic_energy": "O 74%, P 20%", "motion": "bends PO₄ groups"}, {"frequency_cm-1": 633, "symmetry": "Ag", "relative_intensity": null, "raman_active": true, "kinetic_energy": "O 71%, P 19%", "motion": "bends PO₄ groups"}, {"frequency_cm-1": 913, "symmetry": "Eg", "relative_intensity": null, "raman_active": true, "kinetic_energy": "O 66%, P 33%", "motion": "stretches P–O antisymmetrically"}, {"frequency_cm-1": 917, "symmetry": "Eu (⊥ c)", "relative_intensity": 49, "raman_active": false, "kinetic_energy": "O 71%, P 29%", "motion": "stretches P–O"}, {"frequency_cm-1": 923, "symmetry": "Ag", "relative_intensity": null, "raman_active": true, "kinetic_energy": "O 65%, P 35%", "motion": "stretches P–O antisymmetrically"}, {"frequency_cm-1": 937, "symmetry": "Au (∥ c)", "relative_intensity": 64, "raman_active": false, "kinetic_energy": "O 78%, P 21%", "motion": "stretches P–O"}, {"frequency_cm-1": 989, "symmetry": "Eg", "relative_intensity": null, "raman_active": true, "kinetic_energy": "O 86%", "motion": "stretches P–O"}, {"frequency_cm-1": 991, "symmetry": "Eu (⊥ c)", "relative_intensity": 100, "raman_active": false, "kinetic_energy": "O 81%, P 19%", "motion": "stretches P–O"}, {"frequency_cm-1": 1006, "symmetry": "Ag", "relative_intensity": null, "raman_active": true, "kinetic_energy": "O 89%", "motion": "stretches P–O"}, {"frequency_cm-1": 1018, "symmetry": "Eu (⊥ c)", "relative_intensity": 68, "raman_active": false, "kinetic_energy": "O 59%, P 40%", "motion": "stretches P–O antisymmetrically"}, {"frequency_cm-1": 1021, "symmetry": "Eg", "relative_intensity": null, "raman_active": true, "kinetic_energy": "O 60%, P 39%", "motion": "stretches P–O antisymmetrically"}, {"frequency_cm-1": 1025, "symmetry": "Au (∥ c)", "relative_intensity": 44, "raman_active": false, "kinetic_energy": "O 77%, P 22%", "motion": "stretches P–O"}, {"frequency_cm-1": 1075, "symmetry": "Ag", "relative_intensity": null, "raman_active": true, "kinetic_energy": "O 59%, P 40%", "motion": "stretches P–O antisymmetrically"}, {"frequency_cm-1": 1095, "symmetry": "Au (∥ c)", "relative_intensity": 3, "raman_active": false, "kinetic_energy": "O 63%, P 36%", "motion": "stretches P–O antisymmetrically"}, {"frequency_cm-1": 1114, "symmetry": "Eu (⊥ c)", "relative_intensity": 76, "raman_active": false, "kinetic_energy": "O 66%, P 33%", "motion": "stretches P–O antisymmetrically"}, {"frequency_cm-1": 1122, "symmetry": "Eg", "relative_intensity": null, "raman_active": true, "kinetic_energy": "O 64%, P 36%", "motion": "stretches P–O antisymmetrically"}, {"frequency_cm-1": 1204, "symmetry": "Ag", "relative_intensity": null, "raman_active": true, "kinetic_energy": "O 63%, P 36%", "motion": "stretches P–O antisymmetrically"}, {"frequency_cm-1": 1232, "symmetry": "Au (∥ c)", "relative_intensity": 35, "raman_active": false, "kinetic_energy": "O 64%, P 36%", "motion": "stretches P–O antisymmetrically"}]}, "structure": {"cell": {"a": 8.336, "c": 22.517}, "sites": [["Li", "18f", 0.0206, 0.3825, 0.2147], ["Fe", "6c", 0, 0, 0.151], ["Fe", "6c", 0, 0, 0.3537], ["P", "18f", -0.0004, 0.7086, 0.25], ["O", "18f", 0.0031, 0.1981, 0.6932], ["O", "18f", 0.0506, 0.8362, 0.5882], ["O", "18f", 0.0927, 0.8545, 0.1986], ["O", "18f", 0.0973, 0.8655, 0.8974]], "relaxed_in": "r²SCAN+U (U = 2.5 eV on Fe)", "starting_structure": "a measured one from the Crystallography Open Database"}, "ground_state": {"method": "r²SCAN+U", "program": "dft", "energy_above_hull_meV_per_atom": 6, "magnetic_order": "ferrimagnetic"}, "notes_on_the_results": {"notes": ["The Born charges, as means over directions and each element's atoms, are 1.07 for Li, 3.92 for Fe, 3.94 for P and −1.91 for O. A line's dipole needn't follow from the mean Born charges, since their principal values run from −3.47 to −1.00 for O.", "The remaining notes are on the crystal's structure and ground state.", "The crystal lies 6 meV per atom above another structure of this formula, one from the Materials Project in space group P2_1/c.", "Its opposed Fe moments are equal, as in an antiferromagnet, and it counts as ferrimagnetic only because no symmetry relates their sites."]}, "run_times": {"this_property": ["r²SCAN+U finite-difference Γ-point phonons with their ground state (40 atoms, 50 k-points, spin-polarised): 36 min on 16 vCPUs (Intel Xeon).", "r²SCAN+U single point with Berry-phase polarisation, 41 runs (40 atoms, 4×4×4 k-mesh, spin-polarised): 28 s to 2.7 min each on 16 vCPUs (Intel Xeon), summing to 53 min.", "HSE06 single point (40 atoms, 16 k-points, spin-polarised): 67 s on 16 vCPUs (Intel Xeon).", "HSE06 DFPT permittivity and Born charges with their ground state (40 atoms, 16 k-points, further k-points of its own for the field's response, spin-polarised): 12 min on 32 vCPUs (Intel Xeon).", "Together these used 30 vCPU-hours."]}}